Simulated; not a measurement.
{"formula": "ZnSnAsP", "space_group": "I2_12_12_1", "property": "piezoelectric response", "method": {"name": "r²SCAN, from the Berry phases and stresses of strained cells, the Born charges and the vibrations at Γ, at 0 K", "program": "dft", "known_error": "In our tests of r²SCAN on three crystals like wurtzite, d₃₃ was 2 to 20% from the measured one, and a soft crystal's coefficients, or those whose electrons' and atoms' parts largely cancel, can be much further off."}, "notes": ["The coefficients are the independent ones of one domain, in Voigt's notation, with x along a and y in the plane of a and b. e is for a held strain, and d for a free crystal.", "The values leave out spin–orbit coupling."], "caution": "Some of these results are doubtful; see the notes after them.", "structure": {"cell": {"a": 5.738, "b": 5.765, "c": 11.557}, "sites": [["Zn", "4c", 0, 0.25, 0.1164], ["Sn", "4c", 0, 0.25, 0.6237], ["As", "4a", 0.7791, 0, 0.25], ["P", "4b", 0.25, 0.0168, 0]], "relaxed_in": "r²SCAN", "starting_structure": "a calculated one, made by putting other elements into a structure from the Materials Project or the Crystallography Open Database and relaxing it with the learned potential PET-OMat"}, "values": {"largest_longitudinal_e_C_per_m2": 0.07, "largest_longitudinal_d_pC_per_N": 0.7, "largest_shear_d_pC_per_N": 1.4, "size_of_hydrostatic_d_pC_per_N": 0.0, "largest_longitudinal_g_mV_m_per_N": 5.5, "largest_thickness_coupling_k2_percent": 0.0, "largest_shear_thickness_coupling_k2_percent": 0.1, "largest_clamped_film_e31f_C_per_m2": 0.07, "largest_harvesting_figure_GPa": 0.0, "e_C_per_m2": {"e14": -0.07, "e25": -0.07, "e36": -0.05}, "d_pC_per_N": {"d14": -1.3, "d25": -1.4, "d36": -0.9}, "elastic_constants_GPa": {"C11": 101, "C12": 50.7, "C13": 50.3, "C22": 103, "C23": 50.0, "C33": 105, "C44": 51.6, "C55": 51.0, "C66": 51.9}}, "ground_state": {"method": "r²SCAN", "program": "dft", "energy_above_hull_meV_per_atom": 5, "magnetic_order": "none"}, "notes_on_the_results": {"notes": ["The longitudinal e is largest in size along (x, y, z) = (0.58, 0.58, 0.58), at −0.07 C/m². Of that, −0.77 comes from the electrons with the atoms held, and +0.70 from the atoms' shifts.", "A plate's most nearly longitudinal thickness vibration has a coupling k² of under 0.1%, however the plate is cut. A shear thickness vibration's k² is up to 0.1%, with the normal along (x, y, z) = (0.71, 0.71, 0.00).", "In a film that its substrate holds in the plane, the transverse coefficient e₃₁,f, which is the charge on its faces for a stretch in the plane, is up to 0.07 C/m² in size, with the film's normal along b. The harvesting figure e₃₁,f²/ε is under 0.1 GPa.", "In size, the largest longitudinal d is 0.7 pC/N, along (x, y, z) = (0.58, 0.58, 0.58). The largest voltage coefficient g of a plate with electrodes on its faces, which is d over the free crystal's permittivity, both along its normal, is 5.5 mV m/N, along (x, y, z) = (0.58, 0.58, 0.58). The largest shear coefficient of any cut is 1.4 pC/N in size, with the field along b, and the shear in the plane normal to the field. The crystal isn't polar, so an equal pressure on all sides gives no polarisation.", "No total e here reaches 0.1 C/m², and two programs' values can differ by 0.02 C/m², so e and the figures that follow from it are rough.", "The remaining notes are on the crystal's structure and ground state.", "At its size, the gap in r²SCAN is typically 20 to 40% too narrow, by our tests, and can be under half the real one."]}, "run_times": {"this_property": ["r²SCAN DFPT Γ-point phonons, permittivity and Born charges with their ground state (8 atoms, 200 k-points, 4,400-point k-mesh for the field's response in a reduced basis): 23 min on 32 vCPUs (Intel Xeon).", "r²SCAN single point with Berry-phase polarisation (8 atoms, 8×8×8 k-mesh): 97 s on 4 vCPUs (AMD EPYC).", "r²SCAN single point with Berry-phase polarisation, 6 runs (8 atoms, 8×8×8 k-mesh): 23 to 61 s each on 16 vCPUs (AMD EPYC), summing to 3.1 min.", "Together these used 13 vCPU-hours."]}}